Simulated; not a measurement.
{"series": "Guests put into the same voids of amorphous Ta₇₅Si₂₅, in which only the guest changes", "guest": "Ga", "host": "amorphous Ta₇₅Si₂₅", "what": "One extra Ga atom, put in turn into each cell's roomiest void and the roomiest that lies 4.5 Å or more from that, and the lowest way that was found out of the place in which it comes to rest. That can be the site of a host atom, which it has pushed away. These are single hops, often uphill or with neighbours moving too, and not a path across the film.", "method": "Plane-wave PAW DFT in our DFT code, in neutral cells at the host's own lattice, with a Gaussian smearing of 0.1 eV and no vibrational terms. r²SCAN relaxed the atoms to about 0.025 eV/Å, and ran climbing-image elastic bands to 0.06, at the one k-point (¼, ¼, ¼) and without the program's default test that a top has only one unstable direction. Its energies are single points with a search for lower electronic states, on a shifted 2×2×2 mesh, with a smooth cutoff centred on 510 eV, and are extrapolated to no smearing. PBEsol and RPBE have the same structures, scaled to the host's volume in that functional, with no relaxation or search of their own, so a very low barrier can come out negative. They start from r²SCAN's state, or for a foreign guest from V to Ni afresh, with a moment on it.", "search": "The learned potential PET-MAD-S 1.6 let the guest fall, up to six times, to any lower state that it found within 2 Å or behind a barrier under 0.3 eV. It then pulled it in up to 16 directions until it rested in a well 2 Å or more away, and relaxed up to six of those paths. r²SCAN ran up to four of the lowest. From r²SCAN's start, another learned potential then made bands to up to 32 points around the guest, and r²SCAN ran up to three of the lowest. Where r²SCAN met a lower start, both searches proposed again from there, for up to six rounds in all. r²SCAN's lowest band from the last start that moves the guest 1.8 Å or more is given, with any that ends in a well preferred.", "definitions": "The solution energy is the cell's with the guest, less the host's and that of an atom of the guest's element. Where the host relaxed to a lower state once the guest was taken out, that state is the reference (host_settled_by_eV). The barrier is the path's top over its start, and the top over the element is the sum of those two. Any settling of the glass along the path counts in its top and end. An element's reference is its crystal, relaxed in each functional: orthorhombic (α) Ga. A rate is (kT/h) exp(−barrier/kT), with that prefactor assumed, for a guest that is already at the start. It ignores the hop back, and so is no rate of diffusion. Neighbours lie within 0.45 Å of the sum of the two covalent radii. Charges and volumes are Bader's, and are null where the program warned of unstable basins at or beside the guest, and for Be, whose charges proved erratic. Moments are Hirshfeld's, and in a host that is otherwise no magnet a small one on the cell alone may be an artefact. atoms_near lists those within 3.6 Å of the guest, by their x, y and z from it in Å. band is at the one k-point, and gives each image's distance of the guest from its start in Å, and its energy in eV. Of the other bands, an unfinished one was usually stopped as too high, so its top is no saddle, and one to no well ends under 0.05 eV below its top. band's_warnings are the program's own codes. estimated_change_at_a_relaxed_volume_eV comes from the pressures and the bulk modulus, and isn't included in any value.", "lab_check": "This missed its check. It rests on three loose measurements of Cu's activation energy, with a mark of 25% on average. The last probably includes the energy of solution, and our mean top over the element is 58% under it. We found no value that we could use for amorphous Ta–N, Ta–Si–N, Ti–Si–N, W–N or a carbide. In 32 scored cases in metallic glasses the same barrier was on average 53% off, and too low in all. So these single hops' barriers and rates shouldn't be taken for those of long-range diffusion. No solution energy was checked.", "known_errors": "Sites differ, so in nitrides and carbides a case's mean solution energy has a standard error of about 0.24 eV (34% of its typical size), and its mean barrier one of 0.23 eV (18%). In other hosts those are 0.16 eV (26%) and 0.18 eV (16%). A missed path leaves a barrier too high, and a missed site leaves a solution energy too high and usually its barrier too low. A settling of the glass that no run exposed counts as binding, and leaves a solution energy too low. The later rounds of the search lowered the first round's top by over 0.1 eV in 161 of 791 voids. In 5% of hops the motion across the top is chiefly the host's, so the barrier of the guest's own step may differ. In 15 cases, a search twice as hard from another seed moved 90 solution energies by a mean of 0.24 eV (31% of their mean size): 22 down and 14 up by over 0.1 eV, and at worst by 2.0. It moved 88 barriers by a mean of 0.29 eV (22% of their mean size): 22 down and 24 up by over 0.1 eV, and at worst by 2.5. It moved those 15 cases' mean barriers by a mean of 0.16 eV (12% of their mean size). Going from the one k-point to the mesh moved 1309 barriers of voids and vacancies by a mean of 0.05 eV (5% of their mean size), and a 3×3×3 mesh then moved 16 voids' barriers by a mean of 0.02 eV (1% of their mean size). VASP's r²SCAN, on the same structures, differed from 23 barriers by a mean of 0.005 eV (0.5% of their mean size). The test of a top's order left 13 voids' barriers unchanged, 12 of them in metallic glasses. Three more, in trial cells of nitrides, gave no comparison, as the repeat found a lower start. No larger cell was tried.", "the_host": {"cells": "3 periodic cells with no surface, chosen from four or five for a low energy and no strong Bragg peak, though so small a cell can be partly ordered or demixed. Learned potentials quenched them from the melt (NEP89, under 1 GPa, at about 4 and 60 K/ps). The learned PET-MAD-S 1.6 annealed each briefly and kept whichever of 770 or more local disturbances, swaps of unlike atoms among them, lowered it, and r²SCAN relaxed it to about zero stress. Such a glass can still settle further, and a deposited film can be more porous, less pure or crystalline.", "atoms_in_a_cell": {"Si": 25, "Ta": 75}, "in_r²SCAN_without_spin": {"density_g_cm3": 13.92, "one_cell's_rough_bulk_modulus_GPa": 210, "states_at_the_Fermi_level_per_eV_and_atom": 0.59, "mean_Bader_charges_e": {"Si": -1.31, "Ta": 0.44}}}, "over_the_voids": {"solution_energy_eV": {"count": 6, "mean": {"r²SCAN": 0.89, "PBEsol": 0.8, "RPBE": 0.98}, "r²SCAN's_range": [0.27], "r²SCAN's_standard_error": 0.18, "methods'_agreement_beyond_0.05_eV": {"on_each_member's_sign": {"agree": 6, "disagree": 0}, "on_each_pair's_order": {"agree": 14, "disagree": 0, "too_close_to_tell": 1}}}, "barrier_eV": {"count": 6, "mean": {"r²SCAN": 0.8, "PBEsol": 0.76, "RPBE": 0.74}, "r²SCAN's_range": [0.91], "r²SCAN's_standard_error": 0.06, "methods'_agreement_beyond_0.05_eV": {"on_each_member's_sign": {"agree": 6, "disagree": 0}, "on_each_pair's_order": {"agree": 6, "disagree": 0, "too_close_to_tell": 9}}}, "top_over_the_element_eV": {"count": 6, "mean": {"r²SCAN": 1.69, "PBEsol": 1.56, "RPBE": 1.71}, "r²SCAN's_range": [1.05, 2.06], "r²SCAN's_standard_error": 0.16, "methods'_agreement_beyond_0.05_eV": {"on_each_member's_sign": {"agree": 6, "disagree": 0}, "on_each_pair's_order": {"agree": 13, "disagree": 0, "too_close_to_tell": 2}}}}, "voids": [{"cell": 1, "solution_energy_eV": {"r²SCAN": 0.83, "PBEsol": 0.79, "RPBE": 0.99}, "barrier_eV": {"r²SCAN": 0.91, "PBEsol": 0.83, "RPBE": 0.75}, "top_over_the_element_eV": {"r²SCAN": 1.74, "PBEsol": 1.62, "RPBE": 1.74}, "end_over_start_eV": {"r²SCAN": 0.22, "PBEsol": 0.06, "RPBE": 0.06}, "log10_of_the_hop's_rate_per_s": {"100 °C": {"r²SCAN": 0.6, "PBEsol": 1.7, "RPBE": 2.7, "spread": 2.1}, "400 °C": {"r²SCAN": 6.3, "PBEsol": 6.9, "RPBE": 7.5, "spread": 1.2}}, "in_r²SCAN": {"start's_distance_from_the_void_Å": 0.3, "at_the_start": {"neighbours": {"Si": {"count": 2, "shortest_Å": 2.43, "mean_Å": 2.44}, "Ta": {"count": 7, "shortest_Å": 2.48, "mean_Å": 2.64}}, "charge_e": -0.87, "volume_Å³": 14.8, "moment_μB": 0.0, "atoms_near": "Si 0.97 1.49 1.66; Si -1.98 0.77 -1.22; Ta 0.11 -1.07 2.23; Ta 0.03 -0.66 -2.39; Ta 2.41 0.63 -0.47; Ta -1.69 -1.91 -0.16; Ta -1.69 1.51 1.44; Ta 0.15 2.58 -0.80; Ta 0.86 -2.86 -0.41; Si 2.53 -1.50 -1.61"}, "host_atoms_displaced_over_1_Å_at_the_start": {}, "rise_in_the_cell's_pressure_on_insertion_GPa": 1.8, "estimated_change_at_a_relaxed_volume_eV": {"solution_energy": -0.08, "barrier": -0.02}, "at_the_top": {"neighbours": {"Si": {"count": 2, "shortest_Å": 2.3, "mean_Å": 2.46}, "Ta": {"count": 7, "shortest_Å": 2.46, "mean_Å": 2.76}}, "charge_e": -0.6, "volume_Å³": 15.1, "moment_μB": 0.0, "atoms_near": "Si -1.23 1.06 -1.63; Ta 1.30 -1.37 1.57; Ta -0.94 1.99 1.21; Ta 0.74 -0.72 -2.38; Si 1.73 1.41 1.39; Ta -0.73 -2.48 -0.52; Ta 1.08 2.41 -1.07; Ta 2.95 0.37 -0.55; Ta -1.65 -1.79 2.09; Ta -3.39 0.62 0.18"}, "moving_most_across_the_top": "the guest", "at_the_end": {"neighbours": {"Si": {"count": 1, "shortest_Å": 2.68, "mean_Å": 2.68}, "Ta": {"count": 7, "shortest_Å": 2.48, "mean_Å": 2.66}}, "charge_e": -0.82, "volume_Å³": 16.0, "moment_μB": 0.0}, "jump_Å": 2.5, "neighbours_left_behind": 5, "other_atoms_that_moved_over_1_Å": ["Ta 1.0"], "band": [[0.0, 0.0], [0.2, 0.19], [0.6, 0.74], [1.0], [1.6, 0.72], [2.0, 0.3], [2.0, 0.33], [2.1, 0.49], [2.3, 0.43], [2.5, 0.36]], "band's_warnings": ["neb_end_point"], "other_bands'_tops_eV": ["1.04", "1.04", "1.19", "1.92 (unfinished)"], "moved_with_spin": false, "rise_in_the_cell's_pressure_from_start_to_top_GPa": 0.22}}, {"cell": 1, "solution_energy_eV": {"r²SCAN": 1.17, "PBEsol": 1.07, "RPBE": 1.16}, "barrier_eV": {"r²SCAN": 0.88, "PBEsol": 0.8, "RPBE": 0.87}, "top_over_the_element_eV": {"r²SCAN": 2.06, "PBEsol": 1.87, "RPBE": 2.04}, "end_over_start_eV": {"r²SCAN": 0.32, "PBEsol": 0.31, "RPBE": 0.43}, "log10_of_the_hop's_rate_per_s": {"100 °C": {"r²SCAN": 0.9, "PBEsol": 2.1, "RPBE": 1.1, "spread": 1.2}, "400 °C": {"r²SCAN": 6.5, "PBEsol": 7.2, "RPBE": 6.6, "spread": 0.7}}, "in_r²SCAN": {"start's_distance_from_the_void_Å": 1.0, "at_the_start": {"neighbours": {"Si": {"count": 3, "shortest_Å": 2.32, "mean_Å": 2.49}, "Ta": {"count": 7, "shortest_Å": 2.54, "mean_Å": 2.76}}, "charge_e": -0.55, "volume_Å³": 14.5, "moment_μB": 0.0, "atoms_near": "Si 0.86 1.34 1.69; Si -0.20 -1.91 -1.55; Ta -1.57 -1.84 0.77; Ta 1.71 0.34 -1.91; Si -2.59 0.59 -0.21; Ta -0.29 2.68 -0.33; Ta 2.61 -0.67 0.74; Ta 0.50 -1.07 2.58; Ta -1.27 0.28 -2.61; Ta -1.78 0.89 2.18"}, "host_atoms_displaced_over_1_Å_at_the_start": {}, "rise_in_the_cell's_pressure_on_insertion_GPa": 1.86, "estimated_change_at_a_relaxed_volume_eV": {"solution_energy": -0.09, "barrier": -0.02}, "at_the_top": {"neighbours": {"Si": {"count": 2, "shortest_Å": 2.35, "mean_Å": 2.44}, "Ta": {"count": 6, "shortest_Å": 2.44, "mean_Å": 2.63}}, "charge_e": -0.68, "volume_Å³": 14.8, "moment_μB": 0.0, "atoms_near": "Si -1.43 -0.65 -1.75; Ta 2.16 0.71 0.91; Si -0.08 2.31 1.01; Ta -2.44 -0.36 0.66; Ta 0.27 -2.55 -0.20; Ta 0.65 1.66 -1.87; Ta -0.38 0.27 2.61; Ta 1.85 -0.89 -2.13; Si 2.71 -1.84 0.30; Ta 1.36 -2.15 2.40"}, "moving_most_across_the_top": "the guest", "at_the_end": {"neighbours": {"Si": {"count": 1, "shortest_Å": 2.61, "mean_Å": 2.61}, "Ta": {"count": 7, "shortest_Å": 2.48, "mean_Å": 2.62}}, "charge_e": -0.98, "volume_Å³": 15.8, "moment_μB": 0.0}, "jump_Å": 3.12, "neighbours_left_behind": 7, "other_atoms_that_moved_over_1_Å": ["Ta 1.3"], "band": [[0.0, 0.0], [0.1, 0.15], [0.9, 0.57], [1.6, 0.89], [2.1, 0.54], [2.3, 0.36], [2.4, 0.24], [2.3, 0.45], [2.5, 0.73], [2.9, 0.56], [3.1, 0.28]], "band's_warnings": ["neb_end_point"], "other_bands'_tops_eV": ["0.89", "0.89", "0.94", "2.05 (unfinished)"], "moved_with_spin": false, "rise_in_the_cell's_pressure_from_start_to_top_GPa": 0.18}}, {"cell": 2, "took_the_site_of_a_host_atom": "Si", "solution_energy_eV": {"r²SCAN": 0.95, "PBEsol": 0.94, "RPBE": 0.99}, "barrier_eV": {"r²SCAN": 0.91, "PBEsol": 0.78, "RPBE": 0.79}, "top_over_the_element_eV": {"r²SCAN": 1.86, "PBEsol": 1.72, "RPBE": 1.78}, "end_over_start_eV": {"r²SCAN": -0.2, "PBEsol": -0.13, "RPBE": -0.14}, "log10_of_the_hop's_rate_per_s": {"100 °C": {"r²SCAN": 0.6, "PBEsol": 2.3, "RPBE": 2.2, "spread": 1.7}, "400 °C": {"r²SCAN": 6.3, "PBEsol": 7.3, "RPBE": 7.2, "spread": 1.0}}, "host_settled_by_eV": {"r²SCAN": 0.09}, "in_r²SCAN": {"start's_distance_from_the_void_Å": 1.5, "at_the_start": {"neighbours": {"Si": {"count": 2, "shortest_Å": 2.49, "mean_Å": 2.57}, "Ta": {"count": 8, "shortest_Å": 2.64, "mean_Å": 2.82}}, "charge_e": -0.58, "volume_Å³": 16.0, "moment_μB": 0.0, "atoms_near": "Si 1.01 -1.27 -1.90; Ta -1.88 1.75 -0.61; Si -0.30 1.82 1.91; Ta 1.26 -0.23 2.38; Ta -1.38 -1.28 -2.01; Ta 0.77 -2.66 0.22; Ta 2.79 0.65 -0.04; Ta 0.41 1.07 -2.68; Ta -2.04 -1.96 0.71; Ta 0.83 2.81 -0.29; Si -3.20 0.48 1.21; Si -0.27 -2.30 2.72"}, "host_atoms_displaced_over_1_Å_at_the_start": {"Si": 1}, "rise_in_the_cell's_pressure_on_insertion_GPa": 2.07, "estimated_change_at_a_relaxed_volume_eV": {"solution_energy": -0.11, "barrier": 0.0}, "at_the_top": {"neighbours": {"Si": {"count": 3, "shortest_Å": 2.41, "mean_Å": 2.53}, "Ta": {"count": 7, "shortest_Å": 2.63, "mean_Å": 2.89}}, "charge_e": -0.35, "volume_Å³": 15.1, "moment_μB": 0.0}, "moving_most_across_the_top": "Si, 2.4 Å from the guest", "at_the_end": {"neighbours": {"Si": {"count": 1, "shortest_Å": 2.57, "mean_Å": 2.57}, "Ta": {"count": 9, "shortest_Å": 2.55, "mean_Å": 2.86}}, "charge_e": -0.64, "volume_Å³": 16.5, "moment_μB": 0.0}, "jump_Å": 2.68, "neighbours_left_behind": 6, "other_atoms_that_moved_over_1_Å": ["Si 2.8", "Si 1.9"], "band": [[0.0, 0.0], [0.4, 0.4], [0.8], [1.1, 0.55], [1.2, 0.37], [1.5, 0.65], [1.9, 0.74], [2.0, 0.82], [2.1, 0.51], [2.5, 0.11], [2.7, -0.13]], "other_bands'_tops_eV": ["1.69 (unfinished)", "1.75 (unfinished)", "1.77 (unfinished)", "2.09 (unfinished)"], "moved_with_spin": false, "rise_in_the_cell's_pressure_from_start_to_top_GPa": -0.04}}, {"cell": 2, "solution_energy_eV": {"PBEsol": 1.19, "RPBE": 1.49}, "barrier_eV": {"PBEsol": 0.58, "RPBE": 0.47}, "top_over_the_element_eV": {"PBEsol": 1.78, "RPBE": 1.96}, "end_over_start_eV": {"PBEsol": 0.21, "RPBE": 0.07}, "log10_of_the_hop's_rate_per_s": {"100 °C": {"r²SCAN": 6.2, "PBEsol": 5.0, "RPBE": 6.5, "spread": 1.5}, "400 °C": {"r²SCAN": 9.4, "PBEsol": 8.8, "RPBE": 9.6, "spread": 0.8}}, "in_r²SCAN": {"start's_distance_from_the_void_Å": 2.9, "at_the_start": {"neighbours": {"Si": {"count": 2, "shortest_Å": 2.59, "mean_Å": 2.66}, "Ta": {"count": 8, "shortest_Å": 2.65, "mean_Å": 2.79}}, "charge_e": -0.59, "volume_Å³": 15.7, "moment_μB": 0.0, "atoms_near": "Si 2.24 -1.03 0.80; Ta 0.08 -2.57 0.63; Ta -2.25 1.35 -0.36; Ta 2.13 1.52 0.49; Si -2.40 -1.26 0.34; Ta 0.71 1.75 -1.99; Ta -1.01 -1.48 -2.14; Ta -1.57 0.16 2.35; Ta 2.13 -0.70 -1.80; Ta 1.18 -0.09 2.92; Si 0.27 2.27 2.26; Si -1.72 0.99 -2.80"}, "host_atoms_displaced_over_1_Å_at_the_start": {"Si": 1, "Ta": 1}, "rise_in_the_cell's_pressure_on_insertion_GPa": 1.49, "estimated_change_at_a_relaxed_volume_eV": {"solution_energy": -0.06, "barrier": -0.03}, "at_the_top": {"neighbours": {"Si": {"count": 1, "shortest_Å": 2.51, "mean_Å": 2.51}, "Ta": {"count": 6, "shortest_Å": 2.63, "mean_Å": 2.66}}, "charge_e": -0.66, "volume_Å³": 16.4, "moment_μB": 0.0, "atoms_near": "Si 1.91 -0.75 1.46; Ta -1.74 -1.45 -1.35; Ta -0.29 -2.21 1.41; Ta 0.60 2.23 -1.28; Ta -2.02 1.59 0.64; Ta 2.29 -0.26 -1.33; Ta 1.69 1.77 1.25; Si -1.93 1.25 -1.91; Si -2.76 -0.96 1.17; Ta 0.72 -3.23 -1.07; Ta 0.12 0.54 -3.54"}, "moving_most_across_the_top": "the guest", "at_the_end": {"neighbours": {"Si": {"count": 3, "shortest_Å": 2.33, "mean_Å": 2.49}, "Ta": {"count": 8, "shortest_Å": 2.48, "mean_Å": 2.85}}, "charge_e": -0.58, "volume_Å³": 14.7, "moment_μB": 0.0}, "jump_Å": 2.46, "neighbours_left_behind": 4, "other_atoms_that_moved_over_1_Å": ["Si 1.5", "Ta 1.5", "Ta 1.1"], "band": [[0.0, 0.0], [0.3, 0.27], [0.9, 0.52], [1.2, 0.33], [1.5, 0.07], [1.5, -0.08], [1.6, -0.09], [1.6, 0.05], [1.8, 0.21], [2.1, 0.07], [2.5, -0.09]], "band's_warnings": ["neb_end_point"], "other_bands'_tops_eV": ["1.64 (unfinished)", "2.71 (unfinished)", "3.36 (unfinished)"], "moved_with_spin": false, "rise_in_the_cell's_pressure_from_start_to_top_GPa": 0.38}}, {"cell": 3, "doubts": ["Some of these results are doubtful; see the notes after them."], "solution_energy_eV": {"r²SCAN": 0.27, "PBEsol": 0.29, "RPBE": 0.52}, "barrier_eV": {"r²SCAN": 0.78, "PBEsol": 0.76, "RPBE": 0.74}, "top_over_the_element_eV": {"r²SCAN": 1.05, "RPBE": 1.26}, "end_over_start_eV": {"r²SCAN": 0.77, "PBEsol": 0.59, "RPBE": 0.58}, "log10_of_the_hop's_rate_per_s": {"100 °C": {"r²SCAN": 2.4, "PBEsol": 2.7, "RPBE": 2.9, "spread": 0.5}, "400 °C": {"r²SCAN": 7.3, "PBEsol": 7.5, "RPBE": 7.6, "spread": 0.3}}, "in_r²SCAN": {"start's_distance_from_the_void_Å": 0.6, "at_the_start": {"neighbours": {"Ta": {"count": 8, "shortest_Å": 2.5, "mean_Å": 2.62}}, "charge_e": -1.12, "volume_Å³": 15.9, "moment_μB": 0.0, "atoms_near": "Ta 0.89 2.21 0.74; Ta 1.07 -2.23 0.39; Ta -1.38 1.55 -1.43; Ta -2.16 -1.33 0.20; Ta 0.68 -0.32 2.56; Ta -0.52 -1.26 -2.32; Ta 1.95 0.21 -1.90; Ta -1.76 1.22 1.81; Si 2.75 0.17 0.64; Si 0.95 2.78 -1.86; Si -2.86 -0.42 -2.08"}, "host_atoms_displaced_over_1_Å_at_the_start": {}, "rise_in_the_cell's_pressure_on_insertion_GPa": 1.72, "estimated_change_at_a_relaxed_volume_eV": {"solution_energy": -0.08, "barrier": -0.04}, "at_the_top": {"neighbours": {"Ta": {"count": 7, "shortest_Å": 2.45, "mean_Å": 2.69}}, "charge_e": -0.89, "volume_Å³": 18.0, "moment_μB": 0.0, "atoms_near": "Ta -1.68 -1.74 -0.42; Ta 1.66 1.92 0.10; Ta -0.47 1.43 -2.13; Ta 1.72 -1.91 -0.44; Ta 1.66 -0.30 2.00; Ta -1.38 2.15 0.72; Ta 0.18 -1.20 -3.10; Si -2.18 -0.52 -2.65; Ta -3.35 0.95 -0.77"}, "moving_most_across_the_top": "the guest", "at_the_end": {"neighbours": {"Si": {"count": 2, "shortest_Å": 2.42, "mean_Å": 2.58}, "Ta": {"count": 8, "shortest_Å": 2.47, "mean_Å": 2.79}}, "charge_e": -0.65, "volume_Å³": 15.5, "moment_μB": 0.0}, "jump_Å": 3.15, "neighbours_left_behind": 4, "other_atoms_that_moved_over_1_Å": ["Ta 1.6", "Ta 1.0"], "band": [[0.0, 0.0], [0.2, 0.69], [1.0], [2.0, 0.25], [2.5, -0.34], [2.7, -0.07], [3.0, -0.21], [3.3, -0.52], [3.1, 0.11], [2.9, 0.71], [3.1, 0.81]], "band's_warnings": ["neb_end_point"], "other_bands'_tops_eV": ["0.93", "0.93", "1.81 (unfinished)", "1.94 (unfinished)"], "moved_with_spin": false, "rise_in_the_cell's_pressure_from_start_to_top_GPa": 0.44}, "notes_on_the_results": {"doubts": ["Between its ends the band dips 0.5 eV below both, so the barrier isn't that of leaving the lowest state on the way.", "The end lies under 0.05 eV below the top, on the band or in the single points, so the guest may fall straight back."]}}, {"cell": 3, "solution_energy_eV": {"r²SCAN": 0.58, "PBEsol": 0.54, "RPBE": 0.7}, "barrier_eV": {"r²SCAN": 0.83, "PBEsol": 0.82, "RPBE": 0.79}, "top_over_the_element_eV": {"r²SCAN": 1.41, "PBEsol": 1.36, "RPBE": 1.49}, "end_over_start_eV": {"r²SCAN": -1.08, "PBEsol": -0.98, "RPBE": -0.99}, "log10_of_the_hop's_rate_per_s": {"100 °C": {"r²SCAN": 1.6, "PBEsol": 1.8, "RPBE": 2.2, "spread": 0.6}, "400 °C": {"r²SCAN": 6.9, "PBEsol": 7.0, "RPBE": 7.2, "spread": 0.3}}, "in_r²SCAN": {"start's_distance_from_the_void_Å": 0.8, "at_the_start": {"neighbours": {"Si": {"count": 2, "shortest_Å": 2.43, "mean_Å": 2.44}, "Ta": {"count": 8, "shortest_Å": 2.56, "mean_Å": 2.75}}, "charge_e": -0.73, "volume_Å³": 15.0, "moment_μB": 0.0, "atoms_near": "Si 2.19 -0.79 0.70; Si 0.27 0.54 -2.37; Ta -0.07 -2.23 1.25; Ta -1.31 2.10 -0.69; Ta 1.39 1.91 1.15; Ta -1.66 -1.11 -1.82; Ta -2.56 -0.68 0.83; Ta -0.82 0.87 2.51; Ta 1.31 -2.07 -1.49; Ta 2.73 0.43 -1.55"}, "host_atoms_displaced_over_1_Å_at_the_start": {"Ta": 1}, "rise_in_the_cell's_pressure_on_insertion_GPa": 1.84, "estimated_change_at_a_relaxed_volume_eV": {"solution_energy": -0.09, "barrier": -0.02}, "at_the_top": {"neighbours": {"Si": {"count": 1, "shortest_Å": 2.55, "mean_Å": 2.55}, "Ta": {"count": 9, "shortest_Å": 2.47, "mean_Å": 2.81}}, "charge_e": -0.75, "volume_Å³": 16.0, "moment_μB": 0.0, "atoms_near": "Ta -1.68 -1.54 -0.94; Ta 1.28 0.95 1.95; Si 1.07 -0.80 -2.18; Ta -1.35 1.99 0.95; Ta 2.67 0.33 -0.44; Ta 1.18 -2.49 -0.30; Ta 0.34 2.51 -1.22; Ta -1.81 0.86 -2.27; Ta -2.31 -0.72 2.09; Ta 0.14 -2.11 2.43; Si 2.58 -1.33 1.60"}, "moving_most_across_the_top": "Si, 2.6 Å from the guest", "at_the_end": {"neighbours": {"Si": {"count": 1, "shortest_Å": 2.58, "mean_Å": 2.58}, "Ta": {"count": 9, "shortest_Å": 2.58, "mean_Å": 2.73}}, "charge_e": -0.87, "volume_Å³": 15.9, "moment_μB": 0.0}, "jump_Å": 2.33, "neighbours_left_behind": 4, "other_atoms_that_moved_over_1_Å": ["Si 2.7", "Ta 1.3"], "band": [[0.0, 0.0], [0.1, 0.14], [0.2, 0.31], [0.4, 0.71], [0.6, 0.84], [0.8, 0.83], [1.0, 0.89], [1.4], [1.9, 0.57], [2.2, -0.61], [2.3, -1.02]], "other_bands'_tops_eV": ["2.68", "2.40 (unfinished)", "2.57 (unfinished)"], "moved_with_spin": false, "rise_in_the_cell's_pressure_from_start_to_top_GPa": 0.2}}], "run_times": ["a search for paths on the learned potential PET-MAD-S 1.6 (101 atoms): 2,342 s on 16 vCPUs (Intel Xeon).", "r²SCAN relaxations and elastic bands in our DFT code, for a guest in a void, 13 runs (101 atoms): 45 to 122 s each on one H100.", "searches for saddles and their ends with a learned potential, and not DFT, 6 runs (101 atoms): 95 to 132 s each on one shared H100.", "searches for lower electronic states, and single points in r²SCAN, PBEsol and RPBE, in our DFT code, 8 runs (100 to 101 atoms): 50 to 153 s each on one H100.", "a search for paths on the learned potential PET-MAD-S 1.6 (101 atoms): 2,711 s on 4 vCPUs (AMD EPYC).", "r²SCAN relaxation of an element's crystal in our DFT code (4 atoms): 23 s on 8 vCPUs (AMD EPYC).", "PBEsol relaxation of an element's crystal in our DFT code (4 atoms): 18 s on 8 vCPUs (AMD EPYC).", "RPBE relaxation of an element's crystal in our DFT code (4 atoms): 18 s on 8 vCPUs (AMD EPYC).", "searches for lower electronic states, and single points in r²SCAN, PBEsol and RPBE, in our DFT code, 2 runs (100 atoms): 44 to 47 s each on one H200."]}